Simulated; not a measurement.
{"formula": "YAu3", "space_group": "Pmmn", "property": "formation and cohesive energy", "units": {"formation energy": "eV per atom", "cohesive energy": "eV per atom"}, "notes": ["These energies are for 0 K, without zero-point motion, and without spin–orbit coupling unless their method names it.", "The starting structure is a calculated one from the Materials Project, with 8 atoms in the primitive cell.", "A method without structure_from relaxed the crystal itself. Its time sums all of its runs on this crystal, with any search of magnetic orders. A method with structure_from starts from that ground state, whose runs its time leaves out, and so does one with relaxed_again_from, which then relaxes the crystal by its own method. Runs on elements and free atoms, which many crystals share, are mostly left out too. Machines differ, so like runs' times can differ severalfold. K-points are counted before symmetry."], "notes_on_several_methods": [{"methods": ["r²SCAN", "r²SCAN, corrected for spin–orbit coupling"], "note": "Its formation energy is from hcp Y (space group P6_3/mmc, ferromagnetic in r²SCAN, unlike the real metal; the moments lower it by about 40 meV per atom) and fcc Au (space group Fm-3m)."}], "calculated": {"learned potentials": [{"method": "MACE-MPA-0 (a learned potential that was trained on PBE), at its own relaxed structure and not DFT's", "program": "UPET 0.3.1; MACE 0.3.16; ASE 3.30", "values": {"formation energy": -0.717}, "vCPU_hours": 0.21, "longest_run": "The learned potentials MACE-MPA-0, PET-MAD, PET-OMat and PET-OMATPES, relaxation in each (1 atom): 28 s on 4 vCPUs (AMD EPYC)", "time_is_shared_with": ["PET-MAD", "PET-OMATPES", "PET-OMat"]}, {"method": "PET-MAD (a learned potential that was trained on r²SCAN), at its own relaxed structure and not DFT's", "program": "UPET 0.3.1; MACE 0.3.16; ASE 3.30", "values": {"formation energy": -0.752}, "vCPU_hours": 0.21, "longest_run": "The learned potentials MACE-MPA-0, PET-MAD, PET-OMat and PET-OMATPES, relaxation in each (1 atom): 28 s on 4 vCPUs (AMD EPYC)", "time_is_shared_with": ["PET-OMATPES", "PET-OMat", "MACE-MPA-0"]}, {"method": "PET-OMat (a learned potential that was trained on PBE), at its own relaxed structure and not DFT's", "program": "UPET 0.3.1; MACE 0.3.16; ASE 3.30", "values": {"formation energy": -0.744}, "vCPU_hours": 0.21, "longest_run": "The learned potentials MACE-MPA-0, PET-MAD, PET-OMat and PET-OMATPES, relaxation in each (1 atom): 28 s on 4 vCPUs (AMD EPYC)", "time_is_shared_with": ["PET-MAD", "PET-OMATPES", "MACE-MPA-0"]}, {"method": "PET-OMATPES (a learned potential that was trained on r²SCAN), at its own relaxed structure and not DFT's", "program": "UPET 0.3.1; MACE 0.3.16; ASE 3.30", "values": {"formation energy": -0.77}, "vCPU_hours": 0.21, "longest_run": "The learned potentials MACE-MPA-0, PET-MAD, PET-OMat and PET-OMATPES, relaxation in each (1 atom): 28 s on 4 vCPUs (AMD EPYC)", "time_is_shared_with": ["PET-MAD", "PET-OMat", "MACE-MPA-0"]}], "the local density approximation": [{"method": "LDA", "program": "our DFT code", "notes": ["Its PAW files were made for PBE, and in tests two programs' LDA formation energies typically differed by 0.01 eV per atom, and by 0.02 in oxides."], "values": {"formation energy": -0.758}, "vCPU_hours": 0.2, "longest_run": "Our DFT code, LDA single point with band energies (8 atoms, 300 k-points, bands at 270 k-points): 39 s on 4 vCPUs (AMD EPYC)"}], "GGAs": [{"method": "BLYP", "program": "our DFT code", "values": {"formation energy": -0.819}, "vCPU_hours": 0.17, "longest_run": "Our DFT code, BLYP single point with band energies (8 atoms, 240 k-points, bands at 230 k-points): 48 s on 4 vCPUs (AMD EPYC)"}, {"method": "PBE", "program": "VASP 6.6.1", "values": {"formation energy": -0.732}}, {"method": "PBE", "program": "our DFT code", "values": {"formation energy": -0.73}, "vCPU_hours": 0.2, "longest_run": "Our DFT code, PBE single point with band energies (8 atoms, 256 k-points, bands at 255 k-points): 40 s on 4 vCPUs (AMD EPYC)"}, {"method": "PBEsol", "program": "our DFT code", "values": {"formation energy": -0.732}, "vCPU_hours": 0.15, "longest_run": "Our DFT code, PBEsol single point with band energies (8 atoms, 300 k-points, bands at 255 k-points): 45 s on 4 vCPUs (AMD EPYC)"}, {"method": "PBEsol", "program": "VASP 6.6.1", "values": {"formation energy": -0.733}}, {"method": "revPBE", "program": "our DFT code", "values": {"formation energy": -0.723}, "vCPU_hours": 0.19, "longest_run": "Our DFT code, revPBE single point with band energies (8 atoms, 256 k-points, bands at 250 k-points): 43 s on 4 vCPUs (AMD EPYC)"}, {"method": "RPBE", "program": "our DFT code", "values": {"formation energy": -0.719}, "vCPU_hours": 0.17, "longest_run": "Our DFT code, RPBE single point with band energies (8 atoms, 256 k-points, bands at 250 k-points): 55 s on 4 vCPUs (AMD EPYC)"}], "GGAs with dispersion forces": [{"method": "BEEF-vdW", "program": "VASP 6.6.1", "values": {"formation energy": -0.717}}, {"method": "optB86b-vdW", "program": "VASP 6.6.1", "values": {"formation energy": -0.76}}, {"method": "PBE+D3", "program": "our DFT code", "values": {"formation energy": -0.733}, "vCPU_hours": 0.19, "longest_run": "Our DFT code, PBE+D3 single point with band energies (8 atoms, 300 k-points, bands at 255 k-points): 44 s on 4 vCPUs (AMD EPYC)"}, {"method": "rev-vdW-DF2", "program": "VASP 6.6.1", "values": {"formation energy": -0.763}}, {"method": "revPBE+D3", "program": "our DFT code", "values": {"formation energy": -0.717}, "vCPU_hours": 0.17, "longest_run": "Our DFT code, revPBE+D3 single point with band energies (8 atoms, 300 k-points, bands at 270 k-points): 45 s on 4 vCPUs (AMD EPYC)"}, {"method": "rVV10", "program": "VASP 6.6.1", "values": {"formation energy": -0.745}}, {"method": "vdW-DF-cx", "program": "VASP 6.6.1", "values": {"formation energy": -0.751}}, {"method": "vdW-DF2", "program": "VASP 6.6.1", "values": {"formation energy": -0.823}}, {"method": "vdW-DF3-opt2", "program": "VASP 6.6.1", "values": {"formation energy": -0.766}}, {"method": "BEEF-vdW, with its ensemble's spread", "program": "VASP 6.6.1", "relaxed_again_from": "r²SCAN", "uncertainty_of_the_calculation": {"formation energy": 0.11}, "values": {"formation energy": -0.717}}], "meta-GGAs": [{"method": "LAK", "program": "VASP 6.6.1", "notes": ["Its formation energy is from hcp Y (space group P6_3/mmc, ferromagnetic in LAK, unlike the real metal) and fcc Au (space group Fm-3m)."], "values": {"formation energy": -0.714}}, {"method": "MS2", "program": "VASP 6.6.1", "notes": ["Its formation energy is from hcp Y (space group P6_3/mmc, ferromagnetic in MS2, unlike the real metal) and fcc Au (space group Fm-3m)."], "values": {"formation energy": -0.71}}, {"method": "revTPSS", "program": "VASP 6.6.1", "notes": ["In our tests this functional took one or more elements, which it isn't run on, to energies that seem too low by over 0.1 eV per atom. A compound could do the same."], "values": {"formation energy": -0.687}}, {"method": "r²SCAN", "program": "our DFT code", "values": {"formation energy": -0.759, "cohesive energy": 4.36}, "vCPU_hours": 0.23, "longest_run": "Our DFT code, r²SCAN single point (8 atoms, 560 k-points): 16 s on 4 vCPUs (AMD EPYC)"}, {"method": "r²SCAN", "program": "VASP 6.6.1", "values": {"formation energy": -0.76, "cohesive energy": 4.34}}, {"method": "r²SCAN", "program": "ABINIT 10.8.3", "values": {"formation energy": -0.766}}, {"method": "r²SCAN+D3", "program": "our DFT code", "notes": ["Its formation energy is from hcp Y (space group P6_3/mmc, ferromagnetic in r²SCAN+D3, unlike the real metal; the moments lower it by about 40 meV per atom) and fcc Au (space group Fm-3m)."], "values": {"formation energy": -0.762}, "vCPU_hours": 0.2, "longest_run": "Our DFT code, r²SCAN+D3 single point (8 atoms, 200 k-points, spin-polarised, light settings): 21 s on 4 vCPUs (AMD EPYC)"}, {"method": "r²SCAN+D4", "program": "our DFT code", "notes": ["Its formation energy is from hcp Y (space group P6_3/mmc, ferromagnetic in r²SCAN+D4, unlike the real metal; the moments lower it by about 40 meV per atom) and fcc Au (space group Fm-3m)."], "values": {"formation energy": -0.758}, "vCPU_hours": 0.24, "longest_run": "Our DFT code, r²SCAN+D4 single point (8 atoms, 588 k-points): 35 s on 4 vCPUs (AMD EPYC)"}, {"method": "r²SCAN+rVV10", "program": "our DFT code", "notes": ["Its formation energy is from hcp Y (space group P6_3/mmc, ferromagnetic in r²SCAN+rVV10, unlike the real metal; the moments lower it by about 40 meV per atom) and fcc Au (space group Fm-3m)."], "values": {"formation energy": -0.751, "cohesive energy": 4.7}, "vCPU_hours": 0.29, "longest_run": "Our DFT code, r²SCAN+rVV10 single point (8 atoms, 200 k-points, spin-polarised, light settings): 26 s on 4 vCPUs (AMD EPYC)"}, {"method": "SCAN", "program": "VASP 6.6.1", "notes": ["Its formation energy is from hcp Y (space group P6_3/mmc, ferromagnetic in SCAN, unlike the real metal) and fcc Au (space group Fm-3m)."], "values": {"formation energy": -0.863}}, {"method": "r²SCAN+rVV10, corrected for spin–orbit coupling", "program": "our DFT code", "structure_from": "r²SCAN+rVV10", "spin_orbit_shift_from": {"formation energy": "r²SCAN+rVV10+SOC in our DFT code", "cohesive energy": "r²SCAN+rVV10+SOC in our DFT code"}, "notes": ["Its formation energy is from hcp Y (space group P6_3/mmc, ferromagnetic in r²SCAN+rVV10, unlike the real metal; the moments lower it by about 40 meV per atom) and fcc Au (space group Fm-3m)."], "values": {"formation energy": -0.752}, "vCPU_hours": 0.14, "longest_run": "Our DFT code, r²SCAN+rVV10+SOC single point with density of states (8 atoms, 108 k-points, 864-point k-mesh for the density of states): 31 s on 16 vCPUs (AMD EPYC)"}, {"method": "r²SCAN, corrected for spin–orbit coupling", "program": "our DFT code", "structure_from": "r²SCAN", "spin_orbit_shift_from": {"formation energy": "r²SCAN+SOC in our DFT code", "cohesive energy": "r²SCAN+SOC in our DFT code"}, "values": {"formation energy": -0.76}, "vCPU_hours": 0.11, "longest_run": "Our DFT code, r²SCAN+SOC single point with density of states (8 atoms, 108 k-points, 864-point k-mesh for the density of states): 24 s on 16 vCPUs (AMD EPYC)"}], "hybrid functionals": [{"method": "B3LYP", "program": "our DFT code", "notes": ["Its formation energy is from hcp Y (space group P6_3/mmc, antiferromagnetic in the lowest state that our search found in B3LYP, unlike the real metal) and fcc Au (space group Fm-3m)."], "values": {"formation energy": -0.812}, "vCPU_hours": 3.3, "longest_run": "Our DFT code, B3LYP relaxation (8 atoms, 90 k-points, 6 steps): 11 min on 16 vCPUs (Intel Xeon)"}, {"method": "HSE06", "program": "our DFT code", "notes": ["Its formation energy is from hcp Y (space group P6_3/mmc, ferromagnetic in the lowest state that our search found in HSE06, unlike the real metal; the moments lower it by about 50 meV per atom) and fcc Au (space group Fm-3m)."], "values": {"formation energy": -0.721}, "vCPU_hours": 1.5, "longest_run": "Our DFT code, HSE06 relaxation (8 atoms, 90 k-points, 6 steps): 4.7 min on 16 vCPUs (Intel Xeon)"}, {"method": "HSE06+D3", "program": "our DFT code", "notes": ["Its formation energy is from hcp Y (space group P6_3/mmc, antiferromagnetic in the lowest state that our search found in HSE06+D3, unlike the real metal) and fcc Au (space group Fm-3m)."], "values": {"formation energy": -0.747}, "vCPU_hours": 0.95, "longest_run": "Our DFT code, HSE06+D3 relaxation (8 atoms, 72 k-points, 5 steps): 2.7 min on 16 vCPUs (AMD EPYC)"}, {"method": "HSEsol", "program": "our DFT code", "notes": ["Its formation energy is from hcp Y (space group P6_3/mmc, ferromagnetic in the lowest state that our search found in HSEsol, unlike the real metal) and fcc Au (space group Fm-3m)."], "values": {"formation energy": -0.734}, "vCPU_hours": 1.4, "longest_run": "Our DFT code, HSEsol relaxation (8 atoms, 90 k-points, 7 steps): 4.4 min on 16 vCPUs (AMD EPYC)"}, {"method": "PBE0", "program": "our DFT code", "notes": ["Its formation energy is from hcp Y (space group P6_3/mmc, ferromagnetic in the lowest state that our search found in PBE0, unlike the real metal) and fcc Au (space group Fm-3m)."], "values": {"formation energy": -0.718}, "vCPU_hours": 1.3, "longest_run": "Our DFT code, PBE0 relaxation (8 atoms, 90 k-points, 4 steps): 4.1 min on 16 vCPUs (Intel Xeon)"}, {"method": "r²SCAN0", "program": "our DFT code", "notes": ["Its formation energy is from hcp Y (space group P6_3/mmc, antiferromagnetic in the lowest state that our search found in r²SCAN0, unlike the real metal) and fcc Au (space group Fm-3m)."], "values": {"formation energy": -0.744}, "vCPU_hours": 1.3, "longest_run": "Our DFT code, r²SCAN0 relaxation (8 atoms, 90 k-points, 4 steps): 4.1 min on 16 vCPUs (AMD EPYC)"}, {"method": "r²SCANh", "program": "our DFT code", "notes": ["Its formation energy is from hcp Y (space group P6_3/mmc, ferromagnetic in the lowest state that our search found in r²SCANh, unlike the real metal; the moments lower it by about 75 meV per atom) and fcc Au (space group Fm-3m)."], "values": {"formation energy": -0.754}, "vCPU_hours": 1.5, "longest_run": "Our DFT code, r²SCANh relaxation (8 atoms, 90 k-points, 6 steps): 4.8 min on 16 vCPUs (AMD EPYC)"}, {"method": "HSE06, corrected for spin–orbit coupling", "program": "our DFT code", "structure_from": "HSE06", "spin_orbit_shift_from": {"formation energy": "r²SCAN+SOC in our DFT code"}, "notes": ["Its formation energy is from hcp Y (space group P6_3/mmc, ferromagnetic in the lowest state that our search found in HSE06, unlike the real metal; the moments lower it by about 50 meV per atom) and fcc Au (space group Fm-3m)."], "values": {"formation energy": -0.722}, "vCPU_hours": 0.25, "longest_run": "Our DFT code, r²SCAN+SOC single point with density of states (8 atoms, 108 k-points, 864-point k-mesh for the density of states): 56 s on 16 vCPUs (Intel Xeon)"}], "the RPA": [{"method": "RPA", "program": "VASP 6.6.1", "structure_from": "r²SCAN", "uncertainty_of_the_calculation": {"formation energy": 0.03, "cohesive energy": 0.11}, "notes": ["The RPA's orbitals, r²SCAN's and not PBEsol's, were chosen here partly because they matched measured energies and volumes slightly better, in tests that may have included this crystal."], "values": {"formation energy": -0.73, "cohesive energy": 4.26}}]}, "without_a_value": [{"methods": ["HSE06 in VASP"], "why": "It gave no result. The cell is over our size limit for HSE06 in VASP, which counts its volume, electrons and k-points."}, {"methods": ["AM05 in VASP"], "why": "Our set-up doesn't run it."}, {"methods": ["optB88-vdW in VASP"], "why": "Our set-up doesn't run it."}, {"methods": ["r²SCAN-L in VASP"], "why": "Our set-up doesn't run it."}, {"methods": ["OFR2 in VASP"], "why": "Our set-up doesn't run it."}, {"methods": ["AFQMC on cohesion, on r²SCAN in our DFT code"], "why": "Our set-up doesn't run it: As it's set up here, AFQMC walks closed shells at one k-point, so it takes only an insulator without moments, and this crystal isn't one."}, {"methods": ["diffusion Monte Carlo on cohesion, on r²SCAN in our DFT code"], "why": "Our set-up doesn't run it: As it's set up here, diffusion Monte Carlo takes only an insulator without moments, and this crystal isn't one."}]}